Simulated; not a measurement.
{"formula": "C12H32S2Si4", "space_group": "P-1", "property": "relaxed structure and formation energy", "method": {"name": "r²SCAN+rVV10", "program": "dft", "known_error": "On molecular and organic crystals with hydrogen in our tests, none with a Hubbard U, it put 14 formation energies 0.1 eV per atom below their measured enthalpies, and made volumes 5% too small, on average. Its competing phases and elements may have used any of our builds. Put on one zero, their energies agreed within 0.13 meV per atom in nine of ten, but about one magnetic run in fifty ended in another state."}, "notes": ["The hull is built from a list of measured and predicted phases of these elements, in the same method. Most of those were relaxed by a learned potential and then loosely by DFT, which in a few left the potential's cell as it was.", "The formation energy leaves out zero-point energy, which matters with so much hydrogen.", "The cohesive energy is relative to free atoms, and not to free molecules.", "An organic compound can lie far above the hull and still keep, since its bonds change only over high barriers.", "The groups are judged by their atoms' distances, and leave out bonds to metals.", "A label such as Si1 counts that element's sites, in the structure's order.", "Our list of phases has no other structure of this formula, so none was compared.", "In a crystal of molecules, the gap in r²SCAN+rVV10 was typically 35 to 45% narrower than by G₀W₀ in our tests."], "values": {"formation_energy_eV_per_atom": -0.174, "energy_above_hull_meV_per_atom": 116, "cohesive_energy_eV_per_atom": 4.03, "band_gap_eV": 4.04, "gap_is_direct": false, "least_direct_gap_eV": 4.24, "density_g_per_cm3": 1.2, "volume_Å3_per_atom": 9.8, "magnetic_order": "none", "covalent_groups_of_non_metals_per_formula_unit": {"C12H32S2Si4": 1}, "dimensions_of_bonding": 0, "is_polar": false, "nearest_neighbours_Å": {"C–H": 1.09, "C–S": 1.81, "Si–C": 1.88}, "neighbours": {"Si1 and Si2": "3 C at 1.88 to 1.90 Å and 1 Si at 2.35 Å [SiC₃, with angles of 107, 108, 109 and 110°]", "C1, C3, C5 and C6": "3 H at 1.09 Å and 1 Si at 1.88 Å", "C2 and C4": "2 H at 1.09 to 1.10 Å (108 to 109° apart), 1 S at 1.81 Å and 1 Si at 1.90 Å (S–C–Si 111°)", "H1, H2, H3, H4, H5, H6, H7, H8, H9, H10, H11, H12, H13, H14, H15 and H16": "1 C at 1.09 to 1.10 Å", "S": "2 C at 1.81 Å (102° apart)"}, "lowest_mixture_of_other_formulas": [{"formula": "CH4", "space_group": "I-43m", "share_of_atoms": 0.8, "formation_energy_eV_per_atom": -0.258, "structure_is_from": "the Materials Project"}, {"formula": "SiC", "space_group": "P6_3mc", "share_of_atoms": 0.12, "formation_energy_eV_per_atom": -0.324, "structure_is_from": "the Materials Project"}, {"formula": "SiS2", "space_group": "P2_1/c", "share_of_atoms": 0.06, "formation_energy_eV_per_atom": -0.753, "structure_is_from": "the Materials Project"}, {"formula": "C", "share_of_atoms": 0.02}], "energy_above_that_mixture_meV_per_atom": 116}, "structure": {"cell": {"a": 6.145, "b": 7.845, "c": 11.075, "alpha": 103.46, "beta": 93.32, "gamma": 107.71}, "sites": [["Si", "2i", 0.134, 0.3868, 0.2127], ["Si", "2i", 0.1586, 0.1413, 0.2942], ["C", "2i", 0.0412, 0.556, 0.3307], ["C", "2i", 0.0899, 0.7082, 0.9325], ["C", "2i", 0.1183, 0.9719, 0.6499], ["C", "2i", 0.2291, 0.9614, 0.1703], ["C", "2i", 0.4013, 0.2314, 0.4281], ["C", "2i", 0.421, 0.5116, 0.1716], ["H", "2i", 0.0024, 0.656, 0.286], ["H", "2i", 0.1127, 0.5118, 0.6317], ["H", "2i", 0.1084, 0.0901, 0.6163], ["H", "2i", 0.1789, 0.631, 0.4093], ["H", "2i", 0.154, 0.5991, 0.9499], ["H", "2i", 0.154, 0.8739, 0.5723], ["H", "2i", 0.2348, 0.8193, 0.9165], ["H", "2i", 0.2648, 0.0223, 0.7245], ["H", "2i", 0.3156, 0.8831, 0.2139], ["H", "2i", 0.3468, 0.0333, 0.1138], ["H", "2i", 0.3723, 0.3357, 0.5041], ["H", "2i", 0.4113, 0.6224, 0.1294], ["H", "2i", 0.4201, 0.1195, 0.4666], ["H", "2i", 0.4845, 0.4182, 0.1047], ["H", "2i", 0.4356, 0.7045, 0.6033], ["H", "2i", 0.449, 0.425, 0.7452], ["S", "2i", 0.0284, 0.1936, 0.933]], "relaxed_in": "r²SCAN+rVV10", "before_relaxation": {"source": "a measured one from the Crystallography Open Database", "space_group": "P-1", "cell": {"a": 6.259, "b": 7.979, "c": 11.321, "alpha": 104.22, "beta": 93.62, "gamma": 107.76}, "sites": [["Si", "2i", 0.1265, 0.3816, 0.2117], ["Si", "2i", 0.1549, 0.1409, 0.2889], ["C", "2i", 0.0315, 0.5441, 0.3285], ["C", "2i", 0.0939, 0.7137, 0.9315], ["C", "2i", 0.1173, 0.9729, 0.6599], ["C", "2i", 0.2282, 0.9662, 0.1672], ["C", "2i", 0.388, 0.2304, 0.4236], ["C", "2i", 0.4061, 0.5094, 0.1744], ["H", "2i", 0.006, 0.642, 0.2992], ["H", "2i", 0.106, 0.517, 0.6457], ["H", "2i", 0.112, 0.073, 0.6299], ["H", "2i", 0.138, 0.6, 0.4005], ["H", "2i", 0.147, 0.619, 0.9435], ["H", "2i", 0.147, 0.891, 0.5981], ["H", "2i", 0.218, 0.813, 0.9202], ["H", "2i", 0.239, 0.015, 0.7235], ["H", "2i", 0.303, 0.899, 0.2016], ["H", "2i", 0.325, 0.026, 0.1202], ["H", "2i", 0.365, 0.321, 0.4874], ["H", "2i", 0.394, 0.608, 0.1377], ["H", "2i", 0.404, 0.129, 0.4554], ["H", "2i", 0.465, 0.432, 0.1198], ["H", "2i", 0.468, 0.708, 0.5994], ["H", "2i", 0.485, 0.437, 0.7549], ["S", "2i", 0.0227, 0.1932, 0.9357]]}}, "measured": ["Measured at 173 K: a = 6.259 Å, b = 7.979 Å, c = 11.321 Å, α = 104.22°, β = 93.62° and γ = 107.76° (Journal of the American Chemical Society, 2006; COD 4111082). The relaxed volume is 5.1% smaller. In the measured cell, the relaxed fractional coordinates put every atom but H within 0.12 Å of its measured place, and every H within 0.31 Å. A measured place of H is often rough, above all where it was found with X-rays, which hardly see H and put it too near the atom that it is bonded to."], "notes_on_the_results": {"notes": ["DFT reaches this structure both by itself and after a learned potential has taken the relaxation's first steps. No distortion of lower symmetry was looked for, except any that an order of spins or orbitals brings, so the crystal may be unstable against one.", "Its volume ends 5% smaller than in the measured structure from which it began. The calculation leaves out thermal and zero-point expansion.", "The strongest bonds, judged by their lengths, form separate Si₄C₁₂H₃₂S₂ groups, and the shortest contact between those is H–H at 2.19 Å. Between atoms other than H it is C–C at 3.72 Å.", "The formation energy is relative to diamond Si, graphite, H₂ molecules and orthorhombic S₈.", "The SiS₂ in the mixture lies 7 meV per atom below a measured form, which is in space group Ibam (COD 1010272).", "No moments survive from a start with parallel spins.", "The band gap is indirect, from the zone-boundary point k = (0, 0.5, 0) to the zone-boundary point k = (0, 0, 0.5). The least direct gap lies at a point near k = (−0.01, 0.25, 0.38). Here k is in the reciprocal axes of the conventional cell."]}, "run_times": {"relaxation_and_ground_state": ["The learned potential PET-MAD, first guess at the structure, which DFT may not use (50 atoms): 37 s on 4 vCPUs (AMD EPYC).", "r²SCAN+rVV10 single point, 2 runs (50 atoms, 24 k-points, spin-polarised): 11 to 12 s each on 16 vCPUs (AMD EPYC).", "r²SCAN+rVV10 relaxation, 3 runs (50 atoms): from 15 s (90 k-points, 2 steps) to 25 s (24 k-points, 12 steps) on 16 vCPUs (AMD EPYC), summing to 56 s.", "r²SCAN+rVV10 single point with band energies, 2 runs (50 atoms, 24 k-points): 17 s (bands at 111 k-points) and 17 s (bands at 82 k-points) on 16 vCPUs (AMD EPYC).", "Together these used 33 vCPU-minutes."]}}